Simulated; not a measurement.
{"formula": "YAlIrO6", "space_group": "P-31c", "property": "infrared spectrum", "method": {"name": "r²SCAN, from the harmonic vibrations at Γ and the Born charges, with those charges from Berry phases, and with the electronic permittivity in HSE06", "program": "dft", "known_error": "In our tests of r²SCAN on 200 measured infrared and Raman lines of 41 crystals, half of the frequencies were within 1.6% and nine in ten within 7%, soft ones worst, but no intensity was compared with a measurement; none of those tests was on a magnet."}, "notes": ["In our tests HSE06's electronic permittivity was 5% below the measured one in MnO, and 7 to 25% below PBEsol+U's in four oxides.", "By symmetry, the optical modes are 3A1g + 8Eg, seen in Raman spectra alone; 5A2u + 9Eu, seen in infrared spectra alone; and 4A1u + 5A2g, seen in neither.", "Only a few kinds of bond are examined in naming a mode's motion, so it may also stretch others.", "The magnetic order has less symmetry than the atoms, and the modes are averaged over its domains, so any splitting that it causes is left out.", "The lines are at their harmonic, transverse frequencies. Stability away from Γ wasn't calculated. Intensities are areas, averaged over directions and for a mole of the formula as it's written. A relative one has the largest as 100, and is null where symmetry forbids the line. Brackets give the direction of the field that is absorbed. Only the main shares of the kinetic energy are given.", "The values leave out spin–orbit coupling.", "The remaining notes are on the crystal's structure and ground state.", "The magnetic orders were compared without spin–orbit coupling, which is strong on Ir, and can change which is lowest.", "r²SCAN can choose the wrong magnetic order, or give one to a crystal that really has none."], "caution": "The crystal's structure or ground state is in some doubt; see the notes after the results.", "structure": {"cell": {"a": 5.009, "c": 9.732}, "sites": [["Y", "2b", 0, 0, 0], ["Al", "2c", "1/3", "2/3", 0.25], ["Ir", "2d", "2/3", "1/3", 0.25], ["O", "12i", 0.0043, 0.3643, 0.143]], "relaxed_in": "r²SCAN", "starting_structure": "a calculated one from the Alexandria database"}, "values": {"infrared_active_lines": 14, "strongest_line_cm-1": 511, "its_intensity_km_per_mol": 4164, "total_intensity_km_per_mol": 9963, "highest_polar_longitudinal_frequency_cm-1": 758, "lines": [{"frequency_cm-1": 94, "symmetry": "Eg", "relative_intensity": null, "raman_active": true, "kinetic_energy": "Ir 65%, O 28%"}, {"frequency_cm-1": 121, "symmetry": "A2g", "relative_intensity": null, "raman_active": false, "kinetic_energy": "Ir 79%, O 20%"}, {"frequency_cm-1": 134, "symmetry": "Eu (⊥ c)", "relative_intensity": 3, "raman_active": false, "kinetic_energy": "Y 96%"}, {"frequency_cm-1": 162, "symmetry": "Eu (⊥ c)", "relative_intensity": 11, "raman_active": false, "kinetic_energy": "Y 76%"}, {"frequency_cm-1": 171, "symmetry": "A2u (∥ c)", "relative_intensity": 10, "raman_active": false, "kinetic_energy": "Y 64%, O 29%"}, {"frequency_cm-1": 208, "symmetry": "A2u (∥ c)", "relative_intensity": 2, "raman_active": false, "kinetic_energy": "Al 46%, Ir 34%, O 19%"}, {"frequency_cm-1": 231, "symmetry": "A1u", "relative_intensity": null, "raman_active": false, "kinetic_energy": "Y 97%"}, {"frequency_cm-1": 235, "symmetry": "A2g", "relative_intensity": null, "raman_active": false, "kinetic_energy": "Al 58%, O 33%"}, {"frequency_cm-1": 237, "symmetry": "Eu (⊥ c)", "relative_intensity": 0, "raman_active": false, "kinetic_energy": "O 97%"}, {"frequency_cm-1": 271, "symmetry": "Eg", "relative_intensity": null, "raman_active": true, "kinetic_energy": "O 97%"}, {"frequency_cm-1": 307, "symmetry": "A2u (∥ c)", "relative_intensity": 6, "raman_active": false, "kinetic_energy": "O 73%"}, {"frequency_cm-1": 320, "symmetry": "Eu (⊥ c)", "relative_intensity": 20, "raman_active": false, "kinetic_energy": "O 83%"}, {"frequency_cm-1": 338, "symmetry": "Eg", "relative_intensity": null, "raman_active": true, "kinetic_energy": "O 85%, Ir 15%"}, {"frequency_cm-1": 341, "symmetry": "A2g", "relative_intensity": null, "raman_active": false, "kinetic_energy": "O 76%, Al 21%"}, {"frequency_cm-1": 343, "symmetry": "A1u", "relative_intensity": null, "raman_active": false, "kinetic_energy": "O 100%"}, {"frequency_cm-1": 376, "symmetry": "A1g", "relative_intensity": null, "raman_active": true, "kinetic_energy": "O 100%"}, {"frequency_cm-1": 395, "symmetry": "Eu (⊥ c)", "relative_intensity": 1, "raman_active": false, "kinetic_energy": "Al 52%, O 32%"}, {"frequency_cm-1": 401, "symmetry": "Eg", "relative_intensity": null, "raman_active": true, "kinetic_energy": "Al 62%, O 27%"}, {"frequency_cm-1": 448, "symmetry": "Eu (⊥ c)", "relative_intensity": 27, "raman_active": false, "kinetic_energy": "O 84%, Al 15%", "motion": "stretches Al–O"}, {"frequency_cm-1": 460, "symmetry": "Eg", "relative_intensity": null, "raman_active": true, "kinetic_energy": "O 91%", "motion": "stretches Al–O"}, {"frequency_cm-1": 511, "symmetry": "Eu (⊥ c)", "relative_intensity": 100, "raman_active": false, "kinetic_energy": "O 82%", "motion": "stretches Al–O and Ir–O"}, {"frequency_cm-1": 522, "symmetry": "A2u (∥ c)", "relative_intensity": 6, "raman_active": false, "kinetic_energy": "O 74%, Al 25%", "motion": "stretches Al–O"}, {"frequency_cm-1": 524, "symmetry": "Eg", "relative_intensity": null, "raman_active": true, "kinetic_energy": "O 84%", "motion": "stretches Al–O"}, {"frequency_cm-1": 532, "symmetry": "A2g", "relative_intensity": null, "raman_active": false, "kinetic_energy": "O 87%", "motion": "stretches Al–O"}, {"frequency_cm-1": 596, "symmetry": "Eu (⊥ c)", "relative_intensity": 8, "raman_active": false, "kinetic_energy": "O 98%", "motion": "stretches Ir–O"}, {"frequency_cm-1": 609, "symmetry": "A1g", "relative_intensity": null, "raman_active": true, "kinetic_energy": "O 100%", "motion": "stretches Al–O"}, {"frequency_cm-1": 610, "symmetry": "A1u", "relative_intensity": null, "raman_active": false, "kinetic_energy": "O 98%", "motion": "stretches Al–O"}, {"frequency_cm-1": 615, "symmetry": "Eg", "relative_intensity": null, "raman_active": true, "kinetic_energy": "O 98%", "motion": "stretches Ir–O"}, {"frequency_cm-1": 632, "symmetry": "A2u (∥ c)", "relative_intensity": 34, "raman_active": false, "kinetic_energy": "O 81%", "motion": "stretches Ir–O"}, {"frequency_cm-1": 638, "symmetry": "Eu (⊥ c)", "relative_intensity": 11, "raman_active": false, "kinetic_energy": "O 89%", "motion": "stretches Ir–O and Al–O"}, {"frequency_cm-1": 659, "symmetry": "Eg", "relative_intensity": null, "raman_active": true, "kinetic_energy": "O 90%", "motion": "stretches Ir–O"}, {"frequency_cm-1": 736, "symmetry": "A1u", "relative_intensity": null, "raman_active": false, "kinetic_energy": "O 99%", "motion": "stretches Ir–O"}, {"frequency_cm-1": 754, "symmetry": "A1g", "relative_intensity": null, "raman_active": true, "kinetic_energy": "O 100%", "motion": "stretches Ir–O"}, {"frequency_cm-1": 756, "symmetry": "A2g", "relative_intensity": null, "raman_active": false, "kinetic_energy": "O 84%", "motion": "stretches Ir–O"}]}, "ground_state": {"method": "r²SCAN", "program": "dft", "energy_above_hull_meV_per_atom": 18, "magnetic_order": "antiferromagnetic", "kind_of_order_is_decided_in_this_method": false}, "notes_on_the_results": {"notes": ["The Born charges, as means over directions and each element's atoms, are 4.67 for Y, 3.11 for Al, 5.93 for Ir and −2.28 for O. A line's dipole needn't follow from the mean Born charges, since their principal values run from 3.99 to 6.03 for Y, from 0.75 to 4.28 for Al and from −3.85 to −1.07 for O.", "The remaining notes are on the crystal's structure and ground state.", "The magnetic order is undecided, since the states that were compared may fill their orbitals differently.", "Without a U, the gap in r²SCAN of a compound with moments on an open d shell can be several times too narrow."]}, "run_times": {"this_property": ["r²SCAN finite-difference Γ-point phonons with their ground state (36 atoms, 90 k-points, spin-polarised): 35 min on 16 vCPUs (AMD EPYC).", "r²SCAN single point with Berry-phase polarisation, 28 runs (36 atoms, 160 k-points, spin-polarised): 42 s to 2.2 min each on 16 vCPUs (AMD EPYC), summing to 49 min.", "HSE06 single point (36 atoms, 24 k-points, spin-polarised): 91 s on 16 vCPUs (AMD EPYC).", "HSE06 DFPT permittivity and Born charges with their ground state (36 atoms, 24 k-points, further k-points of its own for the field's response, spin-polarised): 16 min on 32 vCPUs (AMD EPYC).", "Together these used 31 vCPU-hours."]}}